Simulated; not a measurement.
{"property": "charge levels of a point defect", "host": "β-Ga₂O₃", "formula": "Ga2O3", "space_group": "C2/m", "defect": "an interstitial Li", "symbol": "Li_i", "method": "The defects' values and the gaps are calculated by DFT, and not measured. The main ones are the hybrid HSE06's, with PBE0's and r²SCAN's beside them where those were obtained. The program is the DFT code, a plane-wave PAW code, at 420 eV, with one mean-value k-point in each supercell. In every functional the cell is held at r²SCAN's lattice, and the host's sites and the distances between them are r²SCAN's. At each charge r²SCAN relaxed many starts in the small cell (sites, bonds made or broken, spins and random moves), and the best of those in the main cell. HSE06 then relaxed the best few at the charges that might be stable, with further starts where a carrier might settle on one atom. PBE0, whose gap is wider, relaxed HSE06's lowest states again. Charged cells have Kumagai and Oba's correction (Phys. Rev. B 89, 195205), by our own code, with the static permittivity. Band edges are the perfect crystal's in the same functional, a hybrid's from a coarse mesh plus r²SCAN's change to a fine one, and they aren't shifted to the measured gap. As a check of the size, r²SCAN's lowest structures were relaxed again in the large cell. There is no spin–orbit coupling, dispersion term or vibrational energy. Each run's spin is collinear and fixed. Open shells with no net spin were tried only on dangling bonds in a covalent crystal, or where some moments had turned over by themselves. Holes on separate anions were mostly tried only with parallel spins, so their net spin is undecided.", "known_error": "Against 60 measured levels of pairs, most of them in Si and none a deep one in an oxide, this method's HSE06 missed by 0.09 eV on average and by at most 0.42, so close levels or spins may be in the wrong order, and 14 of the 60 came out metastable or at or beyond a band's edge. Against 18 measured binding energies HSE06 missed by 0.21 eV on average and by at most 0.74, nearly always binding too strongly. Other functionals' values weren't checked against measurements. Levels in wide-gap oxides and nitrides are probably less sure, since they move with the share of exact exchange. The large cell moved about 95% of r²SCAN's levels and bindings by 0.09 eV or less, though it tends to move a layered host's further. Searching 61 defects again, with three times the random moves, found a lower state in HSE06 for 5 of them, by 0.2 to 0.5 eV, and at 7 of 183 stable charges.", "definitions": "Each charge has the lowest sites, shape and spin that were found for it, so a level may join states on unlike sites. Levels are thermodynamic. Stable charges, structures and unlabelled values are HSE06's. A level at or just beyond an edge is of a localised state, and may lie inside the real gap, above all where HSE06's is too narrow. Another functional's values are for the same charges, from its own valence band, and may lie outside its own gap. They're left out where no such state was obtained in it, or its lowest isn't counted. A state isn't counted if a carrier has over 30% of its weight spread on the far half of the atoms, so shallow, hydrogen-like levels are missing, and such a donor or acceptor shows as charged across the gap. Nor is one in which the host breaks down at an extreme charge, by joining its anions with more holes than the parts bring or by further atoms leaving their sites, though most that have a milder charge's shape do count, as do most pairs with v_O at +2. Such states weren't searched in full. A state's energy is its cell's less the perfect cell's, with its electrons exchanged at the valence band's top and no reservoir for its atoms. Its nearest atoms are in Å from its middle. An atom's moment is the spin in its share of the cell, which can be a neighbour's dangling bond's. A small v is a vacancy.", "band_gap_eV": {"HSE06": 4.18, "PBE0": 4.9, "r2SCAN": 3.03}, "stable_charges_in_HSE06": [1], "charge_transition_levels": [], "states": [{"method": "HSE06", "charge": 1, "stable_for_fermi_levels_eV": [0.0, 4.18], "net_spin_μB": 0, "structure": "One Li lies between the sites, with 4 O at 1.74 to 2.24 Å and 4 Ga at 2.30 to 2.61 Å.", "energy_eV": {"HSE06": -208.573}, "of_which_Kumagai_Oba_correction_eV": 0.183, "nearest_atoms": ["Li 0.00 0.00 0.00", "O -1.57 0.00 0.74", "O 1.05 1.46 -0.38", "O 1.05 -1.46 -0.38", "O -0.57 -0.01 -2.17", "Ga 1.52 0.00 -1.73", "Ga -2.12 -0.01 -1.07", "Ga 1.55 -1.55 1.41", "Ga 1.55 1.55 1.42"], "next_state_found": {"method": "HSE06", "higher_by_eV": {"HSE06": 0.35}, "net_spin_μB": 0, "structure": "One Ga lies between the sites, with 4 O at 1.80 to 1.99 Å and 1 Li at 2.55 Å. One Li lies between the sites, with 4 O at 1.79 to 1.94 Å and 2 Ga at 2.25 to 2.55 Å. A 4-fold site of Ga is empty, 1.05 Å from the Ga and 1.68 Å from the Li. Those two atoms are 2.55 Å apart."}}], "search": {"charges_tried": [-1, 0, 1], "r2SCAN_relaxations_in_the_small_cell": 192, "r2SCAN_relaxations_in_the_main_cell": 11, "HSE06_relaxations": 3}, "host_crystal": {"lattice": "relaxed in r²SCAN", "primitive_cell_Å": ["0.0000 3.0389 0.0000", "-1.3883 0.0000 5.6397", "6.1273 -1.5195 0.0024"], "atoms_Å": ["Ga 0.7000 0.0000 1.6630", "Ga 4.0390 1.5195 3.9792", "Ga 3.9246 0.0000 1.0480", "Ga 0.8144 1.5195 4.5941", "O 1.1667 0.0000 3.4363", "O 3.5723 1.5195 2.2059", "O 2.0360 0.0000 0.3591", "O 2.7030 1.5195 5.2830", "O 5.0319 0.0000 4.2674", "O -0.2929 1.5195 1.3748"], "static_permittivity_in_r2SCAN_xx_yy_zz": [10.2, 10.4, 12.2], "supercells": {"small": {"atoms": 80, "nearest_image_Å": 9.5}, "main": {"atoms": 170, "nearest_image_Å": 12.6, "matrix": [[-2, -2, -1], [-4, 1, 0], [1, -1, -2]], "k_point": [0.23, -0.188, -0.083]}, "large": {"atoms": 340, "nearest_image_Å": 16.3}}}, "notes_on_the_results": {"notes_with_values_in_HSE06_unless_they_name_another_method": ["In HSE06 the host traps a hole by itself, 0.24 eV from the band's edge, so a further one that a defect holds no more than 0.05 eV deeper isn't counted."]}, "run_times": ["search of many r²SCAN relaxations, four at a time, in the small cell, 3 runs (81 atoms): 1,038 to 1,317 s each on 16 vCPUs (AMD EPYC).", "r²SCAN relaxation, in the main cell, 12 runs: 52 to 413 s each on 8 vCPUs (AMD EPYC).", "HSE06 band edges, in the primitive cell (10 atoms): 16 s on 32 vCPUs (AMD EPYC).", "r²SCAN band edges, in the primitive cell, 2 runs (10 atoms): 4 to 44 s each on 32 vCPUs (AMD EPYC).", "HSE06 relaxation, in the main cell, 4 runs: 6 to 7 s each on one H100.", "r²SCAN relaxation, in the large cell: 58 s on 32 vCPUs (AMD EPYC).", "r²SCAN relaxation, in the large cell: 7 s on one H100.", "PBE0 relaxation, in the main cell, 2 runs: 6 to 7 s each on one H100.", "PBE0 band edges, in the primitive cell (10 atoms): 13 s on 32 vCPUs (AMD EPYC)."]}